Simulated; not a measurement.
{"formula": "BaCaSn", "space_group": "P4/nmm", "property": "refractive index and optical absorption", "method": {"name": "r²SCAN by independent particles, moved to HSE06's gap, without excitons, local fields, phonons or spin–orbit coupling", "program": "dft", "known_error": "In our tests on 54 crystals with direct gaps over 1.2 eV, it missed the refractive index measured below the gap by 3% on average, while Abbe numbers were about a quarter too high, and absorption near the edge was often only half the measured."}, "notes": ["The remaining notes are on the crystal's structure and ground state.", "With spin–orbit coupling a gap in r²SCAN is usually too narrow, so it needn't be nearer the real one than the gap without."], "caution": "Some of these results are doubtful; see the notes after them.", "values": {"refractive_index_at_long_wavelengths": 3.65, "electronic_permittivity": 13.3, "refractive_index_at_589_nm": 3.73, "refractive_index_at_589_nm_by_polarisation": {"across c": 3.62, "along c": 4.04}, "birefringence_at_long_wavelengths": 0.148, "birefringence_at_589_nm": 0.428, "abbe_number": null, "onset_of_direct_absorption_at_1_per_μm_eV": 0.67, "onset_above_band_gap_eV": 0.03, "onset_of_direct_absorption_at_10_per_μm_eV": 1.48, "direct_absorption_at_589_nm_per_μm": 47, "efficiency_of_an_ideal_solar_cell_0.5_μm_thick_by_direct_absorption_percent": 20.3}, "structure": {"origin_choice": 2, "cell": {"a": 5.272, "c": 8.415}, "sites": [["Ba", "2c", 0.25, 0.25, 0.3555], ["Ca", "2a", 0.75, 0.25, 0], ["Sn", "2c", 0.25, 0.25, 0.7759]], "relaxed_in": "r²SCAN", "starting_structure": "a calculated one from the Alexandria database"}, "ground_state": {"method": "r²SCAN", "program": "dft", "energy_above_hull_meV_per_atom": 11, "magnetic_order": "none"}, "notes_on_the_results": {"notes": ["Every transition is moved up by 0.20 eV, which makes the least direct gap 0.65 eV, as in HSE06. That is also its band gap, to within 0.02 eV.", "The transition across r²SCAN's least direct gap, at Γ, is allowed: its Kane energy 2|p|²/m is 2.14 eV, as a mean over polarisations (3.2 across c and 0.00 along c). That is summed over the 2 transitions within about 0.03 eV of the lowest.", "Some polarisation reaches 1 per μm at 0.65 eV, and at 1.36 eV all of them do, a spread of 0.71 eV. By axis, it is first reached at 0.65 eV across c and 1.36 eV along c.", "Up to 8 eV, the mean ε₂, smoothed by 0.1 eV, has peaks of 18 at 2.0 eV, 14 at 3.2 eV and 2.3 at 7.0 eV.", "Light of 589 nm lies above the direct gap, so the index there is the real part of a complex one, which we haven't tested and which can change fast with the wavelength. The mean index doesn't rise from 656 nm to 486, where it is 4.51 and 3.19, so it has no Abbe number.", "Sunlight (AM1.5G) offers 61.1 mA/cm² above the band gap of 0.64 eV, of which a film 500 nm thick on a mirror, with no reflection at its front, absorbs 60.3. With only the radiative loss of a perfect absorber with that gap, a film's efficiency would be 20.3%.", "Spin–orbit coupling, which is left out, narrows the least direct gap by 0.13 eV, and may move the onsets by as much.", "The onsets share the error of HSE06's gap. In our tests on 27 semiconductors to which it gave under 1 eV, HSE06 missed the measured gap by 0.2 eV on average.", "The remaining notes are on the crystal's structure and ground state.", "The crystal lies 11 meV per atom above another structure of this formula, one from the Materials Project in space group Pnma.", "In r²SCAN, a gap as narrow as this crystal's is often half the real one, or less."]}, "run_times": {"this_property": ["HSE06 single point with band energies (6 atoms, 64 k-points, bands at 1 k-point): 14 s on 16 vCPUs (AMD EPYC).", "r²SCAN single point with independent-particle optics (6 atoms, 150 k-points, 75-point k-mesh for the optics, 94 bands, k·p interpolation between the k-points): 35 s on 4 vCPUs (AMD EPYC).", "r²SCAN single point with independent-particle optics (6 atoms, 150 k-points, 1 k-point for the optics, 29 empty bands): 12 s on 4 vCPUs (AMD EPYC).", "Together these used 6.9 vCPU-minutes."]}}